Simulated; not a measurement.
{"series": "added H (3/4 for each (1×1) cell), on bare bcc (110) faces of the class: metal", "what_changes": "the material, and with it the slab's cell and thickness", "about": "These values are gathered from the members' own records, and the series may have further members that aren't given here. A pair of members is compared in the methods that have both. The methods disagree on it if two put it in opposite orders, each by more than any stated margin, and it's otherwise too close to tell if one is within that margin. Signs are counted likewise. A percentage is null where the mean size is within the margin. Agreement between methods doesn't show that they're right.", "quantities": [{"quantity": "the mean energy of 1/2 H₂(g) → H(surface), in eV", "methods_and_checks": ["r²SCAN+rVV10, on the lowest structures that a search on learned potentials and DFT's relaxations found. A mean or a change counts from the starting surface. RPBE and rev-vdW-DF2 are single points on the r²SCAN+rVV10 structures and lattice, and of those only rev-vdW-DF2 has dispersion. The cell keeps the untreated lattice, so a modified layer can be strained. Energies have no zero-point, thermal or spin–orbit terms, and none is a barrier. Against measurements, r²SCAN+rVV10 overbound atoms on metals by a mean 12% of their bonds (28% for halogens), where RPBE erred by 5%, and its shifts of levels were off by 38%. Both missed our marks."], "members": [{"member": "bare Mo(110), at 10.7 per nm²", "note": "The added atoms lie on the surface, and break none of its back bonds.", "r²SCAN+rVV10": -0.82, "RPBE": -0.58, "rev-vdW-DF2": -0.71}, {"member": "bare Nb(110), at 9.8 per nm²", "note": "The added atoms lie on the surface, and break none of its back bonds.", "r²SCAN+rVV10": -1.07, "RPBE": -0.81, "rev-vdW-DF2": -0.93}, {"member": "bare W(110), at 10.6 per nm²", "note": "The added atoms lie on the surface, and break none of its back bonds.", "r²SCAN+rVV10": -0.85, "RPBE": -0.6, "rev-vdW-DF2": -0.73}], "agreement": {"margin": 0.03, "all methods": {"on_each_member's_sign": {"agree": 3, "disagree": 0}, "on_each_pair's_order": {"agree": 2, "disagree": 0, "too_close_to_tell": 1}}, "RPBE against r²SCAN+rVV10": {"on_each_member's_sign": {"agree": 3, "disagree": 0}, "on_each_pair's_order": {"agree": 2, "disagree": 0, "too_close_to_tell": 1}, "mean_difference": 0.25, "mean_absolute_difference_as_percent_of_the_mean_size": 27.4, "mean_absolute_difference_in_changes_between_members_as_percent_of_their_mean_size": 8.0}, "rev-vdW-DF2 against r²SCAN+rVV10": {"on_each_member's_sign": {"agree": 3, "disagree": 0}, "on_each_pair's_order": {"agree": 2, "disagree": 0, "too_close_to_tell": 1}, "mean_difference": 0.123, "mean_absolute_difference_as_percent_of_the_mean_size": 13.5, "mean_absolute_difference_in_changes_between_members_as_percent_of_their_mean_size": 12.0}}}, {"quantity": "the change of the work function, in eV", "methods_and_checks": ["r²SCAN+rVV10, on the lowest structures that a search on learned potentials and DFT's relaxations found. A mean or a change counts from the starting surface. RPBE and rev-vdW-DF2 are single points on the r²SCAN+rVV10 structures and lattice, and of those only rev-vdW-DF2 has dispersion. The cell keeps the untreated lattice, so a modified layer can be strained. Energies have no zero-point, thermal or spin–orbit terms, and none is a barrier. Against measurements, r²SCAN+rVV10 overbound atoms on metals by a mean 12% of their bonds (28% for halogens), where RPBE erred by 5%, and its shifts of levels were off by 38%. Both missed our marks."], "members": [{"member": "bare Mo(110), at 10.7 per nm²", "r²SCAN+rVV10": 0.02, "RPBE": 0.1, "rev-vdW-DF2": 0.08}, {"member": "bare Nb(110), at 9.8 per nm²", "r²SCAN+rVV10": -0.25, "RPBE": -0.16, "rev-vdW-DF2": -0.13}, {"member": "bare W(110), at 10.6 per nm²", "r²SCAN+rVV10": -0.36, "RPBE": -0.27, "rev-vdW-DF2": -0.26}], "agreement": {"margin": 0.03, "all methods": {"on_each_member's_sign": {"agree": 2, "disagree": 0, "too_close_to_tell": 1}, "on_each_pair's_order": {"agree": 3, "disagree": 0}}, "RPBE against r²SCAN+rVV10": {"on_each_member's_sign": {"agree": 2, "disagree": 0, "too_close_to_tell": 1}, "on_each_pair's_order": {"agree": 3, "disagree": 0}, "mean_difference": 0.0867, "mean_absolute_difference_as_percent_of_the_mean_size": 41.3, "mean_absolute_difference_in_changes_between_members_as_percent_of_their_mean_size": 2.6}, "rev-vdW-DF2 against r²SCAN+rVV10": {"on_each_member's_sign": {"agree": 2, "disagree": 0, "too_close_to_tell": 1}, "on_each_pair's_order": {"agree": 3, "disagree": 0}, "mean_difference": 0.0933, "mean_absolute_difference_as_percent_of_the_mean_size": 44.4, "mean_absolute_difference_in_changes_between_members_as_percent_of_their_mean_size": 15.8}}}]}